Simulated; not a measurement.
{"fragment": "CCO", "formula": "C2O", "face": "Ir(111)", "about": "Part of a network of reactions for the thermal atomic layer deposition of Ir on itself. The slab was cut from the crystal at rev-vdW-DF2's lattice (a = 3.859 Å), and is 11.1 Å thick, with its lowest 67% of atoms held. In rev-vdW-DF2's tests of this slab with Cl, CO and an adatom, a finer k-mesh than the energies' moved an energy of adsorption by up to 0.02 eV (1.0%), a wider cell (where the site was the same) by 0.05 eV (2.3%), and more held layers by 0.06 eV (2.9%), where the percentages are of those energies' mean size.", "method": "Plane-wave PAW DFT. rev-vdW-DF2 made the structures and vibrations, from starts that learned potentials proposed, and r²SCAN+rVV10, optB88-vdW and RPBE are single points on those structures. optB88-vdW is close kin to rev-vdW-DF2, so their agreement shows little, and RPBE has no dispersion, so it binds large fragments too weakly. A star marks what is adsorbed. Each fragment is alone in its cell on a clean face, where a film that grows is crowded and rough. Energies are electronic, with no zero-point energy unless they say so. The slab is Ir96, with its lowest 64 atoms held, in a cell of 1.03 nm² by 27.5 Å, with a dipole correction. Its k-mesh is 2×2 shifted for structures and 3×3 shifted for energies, which are extrapolated from a Gaussian smearing of 0.2 eV. Each energy had a search for lower electronic states. rev-vdW-DF2's also tested for a magnet, and the other methods have spin only where it found one. Free molecules and solids were relaxed in rev-vdW-DF2 too, in cells and meshes of their own, and each method has one cutoff for them and the slab. Atoms count as bonded within 1.22 times the sum of their covalent radii plus 0.1 Å, and hollows of different stacking aren't told apart. Wavenumbers are with the slab held still, so by the reduced mass the stretch of a bond to one of its atoms is too low, by up to about half where that atom is much the lighter.", "search": "The learned potential PET-MAD relaxed 48 starts, which were made by docking it at random sites. It then tried 32 changes to the lowest. Another learned potential relaxed 48 more starts. DFT relaxed 4 of the proposed structures.", "known_errors": ["Against 9 binding energies of H, O and small molecules on Ru, Rh and Ir, derived from measurements, the mean absolute error was 0.33 eV (29% of the mean size) in rev-vdW-DF2, 0.49 (43%) in r²SCAN+rVV10, 0.33 (29%) in optB88-vdW and 0.29 (25%) in RPBE. In rev-vdW-DF2, all of them were too strong. RPBE's error is mostly that of NH₃ and two alkanes, which it binds too weakly or not at all. In rev-vdW-DF2, 7 differences between them of over 0.2 eV (0.61 on average) were 25% off, and 100% had the right sign. So rev-vdW-DF2 missed our pass mark (0.2 eV and 25%, with differences under 50% off and 85% right in sign). Trends between faces are barely tested. No measured case had a halogen, a precursor or a large ligand, or was on Mo or a compound.", "No measured case had B, Si, P, a bare cluster or a C–C scission, and the error in an energy of formation grows with each atom.", "A random 75 early fragments were searched again, about three times as hard and from another seed. In rev-vdW-DF2 that found a state over 0.1 eV lower (3% of a mean formation energy) in 6 of them, by at most 0.8 eV. The larger ones among them had had about 50 to 65 starts on PET-MAD, where later ones have 112."], "formation_energy_eV": {"reaction": "2 CH4(g) + H2O(g) → CCO* + 5 H2(g)", "rev-vdW-DF2": 2.71, "r²SCAN+rVV10": 3.04, "optB88-vdW": 2.69, "RPBE": 3.36, "range": "0.67 eV, 23% of their mean size (0.35 eV without RPBE)", "signs": "agree"}, "in_rev-vdW-DF2": {"bonded": "C to 3 Ir", "bonds_to_the_slab_Å": {"C1–Ir(s)": [2.06, 2.06, 2.06]}, "own_bonds_Å": {"C1–C2": 1.34, "C2–O3": 1.16}, "bader_charge_e": -0.31, "bader_charges_e": {"C1": -0.21, "C2": 0.93, "O3": -1.03}, "work_function_eV": {"clean": 5.75, "with_it": 5.6}, "d_band_centre_of_the_bonded_atoms_when_clean_eV": -2.13, "largest_move_of_a_slab_atom_Å": 0.1, "wavenumbers_cm-1": "44 45 316 368 371 554 563 1211 2099", "poses_and_their_eV_above_it_on_the_structures_mesh": [["C to 3 Ir", 0.0], ["C to 3 Ir", 0.02], ["C to 3 Ir; C to 1 Ir", 0.04], ["C to 3 Ir; C to 1 Ir", 0.06]], "structure_Å": "C1 0.00 0.00 1.35; C2 0.02 -0.01 2.69; O3 0.03 -0.02 3.85; Ir(s) 0.01 -1.62 0.08; Ir(s) -1.40 0.81 0.09; Ir(s) 1.40 0.80 0.08"}, "run_times": ["a search for a fragment's poses with the learned potential PET-MAD (99 atoms): 222 s on 16 vCPUs (AMD EPYC).", "relaxations with a learned potential, and not DFT (99 atoms): 9 s on one shared H100.", "rev-vdW-DF2 relaxation of a slab, 5 runs (96 to 99 atoms): 58 to 111 s each on 16 vCPUs (AMD EPYC).", "rev-vdW-DF2 single point on a slab, with a search for lower electronic states, 3 runs (96 to 99 atoms): 30 to 515 s each on 16 vCPUs (AMD EPYC).", "r²SCAN+rVV10 single point on a slab, with a search for lower electronic states, 2 runs (96 to 99 atoms): 206 to 223 s each on 16 vCPUs (AMD EPYC).", "optB88-vdW single point on a slab, with a search for lower electronic states, 2 runs (96 to 99 atoms): 52 to 67 s each on 16 vCPUs (AMD EPYC).", "RPBE single point on a slab, with a search for lower electronic states, 2 runs (96 to 99 atoms): 39 to 57 s each on 16 vCPUs (AMD EPYC).", "rev-vdW-DF2 force constants of an adsorbate by finite differences in the DFT code (99 atoms): 542 s on 16 vCPUs (AMD EPYC)."]}